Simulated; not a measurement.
{"formula": "V4C2P", "space_group": "Cmcm", "property": "optical response and colour of a metal", "method": {"name": "r²SCAN", "program": "dft", "known_error": "In our tests on 21 metals, its reflectance near 633 nm missed the measured one by 4 percentage points in the median, but by 19 to 28 in copper, TiN and AuAl₂, and in an earlier test by 38 in VN."}, "notes": ["The spectrum is that of independent particles, without local fields or spin–orbit coupling. The free electrons' damping isn't calculated, but taken as 0.1 eV. The transitions between bands are smeared by 0.1 eV, and their lifetimes, which would smooth peaks and dips, are left out.", "A reflectance is a flat surface's at normal incidence, and the colour is that of its mirror reflection in daylight. They and ε are means over polarisations. The film is free-standing and has that mean ε, and the sunlight is AM1.5G. The sphere is far smaller than the wavelength, and a value for a range is a mean over photon energy.", "The lowest plasmon is taken as the first energy at which ε₁ rises through zero with an ε₂ under 2, or under 5 if that zero is sharp. The strongest peak of energy loss can lie far higher. Over 8 eV ε₁ often grazes zero, so the plasmon can be many eV wide, and another zero could have counted. Its energy hasn't been tested against measurement."], "structure": {"cell": {"a": 3.063, "b": 9.691, "c": 10.055}, "sites": [["V", "4a", 0, 0, 0], ["V", "4c", 0, 0.4304, 0.25], ["V", "8f", 0, 0.2643, 0.6109], ["C", "8f", 0, 0.3648, 0.0616], ["P", "4c", 0, 0.1102, 0.25]], "relaxed_in": "r²SCAN", "starting_structure": "a calculated one from the Alexandria database"}, "values": {"unscreened_plasma_energy_of_free_electrons_eV": 2.88, "least_unscreened_plasma_energy_over_polarisations_eV": 2.56, "polarisation_of_plasmon_and_onset": "along a", "lowest_plasmon_eV": 22.72, "interband_onset_eV": null, "reflectance_percent": {"450 nm": 51, "550 nm": 53, "633 nm": 57, "650 nm": 58}, "permittivity_at_633_nm": {"ε1": -3.0, "ε2": 21}, "interband_ε2": {"0.5 eV": 92, "0.75 eV": 54, "1 eV": 47, "1.25 eV": 42, "1.5 eV": 39, "2 eV": 21, "3 eV": 14, "5 eV": 11}, "plasmonic_quality_−ε1/ε2_at_633_nm": 0.14, "colour_CIELAB": {"L*": 78, "a*": 2, "b*": 3, "C*": 3}, "sunlight_absorbed_by_an_opaque_piece_percent": 40, "daylight_through_a_10_nm_film_percent": 23, "width_of_hyperbolic_range_eV": 0.0, "absorption_of_a_small_sphere_in_water_um2_per_um3": {"400 to 700 nm": 15, "700 to 1350 nm": 3.8}, "mean_interband_ε2_from_800_to_2500_nm": 51}, "ground_state": {"method": "r²SCAN", "program": "dft", "energy_above_hull_meV_per_atom": 37, "magnetic_order": "none"}, "notes_on_the_results": {"notes": ["The free electrons' plasma energy is 2.88 eV (3.3 along a, 2.7 along b and 2.6 along c). The plasmon is given for light polarised along a, where the crystal conducts best. That polarisation's ε₁ first rises through zero at 3.08 eV, but with an ε₂ of 11 that is too damped to count as a plasmon. The lowest zero that is sharp, or has little loss, is the plasmon at 22.72 eV.", "For light polarised along a, the ε₂ of the transitions between bands is already over 1 at 0.3 eV, the lowest energy that is looked at, so no onset is given. A clear window, in which it stays under 1 just above the plasmon, is looked for only where the plasmon lies under 5 eV.", "At 633 nm, depending on the polarisation, it reflects 55% along a, 56% along b and 61% along c, a contrast of 5 points by the unrounded values.", "The absorption of a small sphere of it in water has no strong, clear peak between 0.5 and 5 eV, but rises to 41 μm² per μm³ by 5 eV. The sphere's plasmon needs ε₁ near −3.5 and a small ε₂.", "From 0.3 eV, the lowest energy that is looked at, to 1.50 eV, ε₁ is negative for one polarisation and positive for another, and that is the widest of several such stretches. But to count as hyperbolic it has to be larger in size than ε₂ in both, and no such range is 0.05 eV wide. Within that stretch it comes nearest at 0.77 eV, where ε is −20 + 57i along a, −2.8 + 61i along b and 15 + 44i along c."]}, "run_times": {"this_property": ["r²SCAN single point with independent-particle optics (14 atoms, 450 k-points, 225-point k-mesh for the optics, 158 bands, k·p interpolation between the k-points): 1.9 min on 4 vCPUs (AMD EPYC)."]}}